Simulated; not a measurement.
{"formula": "WRu3", "space_group": "Pm-3m", "property": "surface energy and work function", "of": {"face": "(1 0 0)", "terminations": ["WRu, with 2 Ru at 1.92 Å beneath it as cut", "2 Ru, with WRu at 1.92 Å beneath it as cut"]}, "method": {"name": "r²SCAN on a slab", "program": "dft", "known_error": "In our r²SCAN tests, work functions were 0.2 eV too low on average and up to 0.7 (37 faces of 16 crystals), and five elements' mean surface energies within 21% of measurement; compounds' are untested."}, "notes": ["The surface stress is rough: in our test on one face of a metal, it went from 0.8 to 1.9 N/m with the mesh and the thickness.", "The cut breaks 27.2 Ru–Ru (2.71 Å) and 27.2 W–Ru (2.71 Å) bonds per nm², for the two new faces together.", "The slab's two sides differ, so its energy and stress are their means, and any pair of numbers is in the order of the terminations.", "The slab is bare and stoichiometric. A learned potential (PET-OMat) chose its cut and starting positions, from which r²SCAN relaxed it, with its middle held. A reconstruction may have been missed, and no other thickness was tried.", "The values leave out spin–orbit coupling."], "caution": "The crystal's structure or ground state is in some doubt; see the notes after the results.", "structure": {"cell": {"a": 3.833}, "sites": [["W", "1a", 0, 0, 0], ["Ru", "3c", 0, 0.5, 0.5]], "relaxed_in": "r²SCAN", "starting_structure": "a calculated one from the Alexandria database", "slab": {"atoms": 16, "thickness_A": 15.3, "surface_cell": {"a": 3.83, "b": 3.83, "gamma": 90.0}}}, "values": {"mean_surface_energy_J_per_m2": 3.31, "work_function_eV": [4.93, 4.47], "mean_tensile_surface_stress_averaged_over_directions_N_per_m": 3.3, "outer_atoms_move_out_from_slab_middle_A": [{"W": -0.15, "Ru": 0.02}, {"Ru": -0.09}]}, "ground_state": {"method": "r²SCAN", "program": "dft", "energy_above_hull_meV_per_atom": 38, "magnetic_order": "none"}, "notes_on_the_results": {"notes": ["The remaining notes are on the crystal's structure and ground state.", "The crystal lies 38 meV per atom above another structure of this formula, one from the Materials Project in space group P6_3/mmc."]}, "run_times": {"this_property": ["The learned potential PET-OMat, first guess at the structure, which DFT may not use (4 atoms): 9 s on 4 vCPUs (AMD EPYC).", "The learned potential PET-OMat, screening and relaxations of candidate slabs, 3 runs (at most 112 atoms): from 28 s (1 face) to 58 s (8 faces) on 16 vCPUs, summing to 1.9 min.", "r²SCAN relaxation in a fixed cell, 4 runs (cell with vacuum): from 21 s (24 atoms, 70 k-points, 5 steps) to 81 s (48 atoms, 35 k-points, 6 steps) on 16 vCPUs, summing to 2.7 min.", "r²SCAN single point, 3 runs (cell with vacuum): from 28 s (24 atoms, 150 k-points) to 2.0 min (48 atoms, 80 k-points) on 16 vCPUs, summing to 2.9 min.", "r²SCAN single point, 5 runs: from 9 s (4 atoms, 3,000 k-points) to 41 s (16 atoms, 225 k-points, cell with vacuum) on 4 vCPUs (AMD EPYC), summing to 2.0 min.", "Together these used 2.2 vCPU-hours.", "These runs were for 4 cuts of its faces together."]}}